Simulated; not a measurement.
{"formula": "Ti1.5Mn1.5AlC", "space_group": "Pm-3m", "property": "random alloy", "of": {"alloy": "(Ti1-xMnx)3AlC", "x": 0.5}, "method": {"name": "r²SCAN on a special quasirandom cell of 50 atoms, at 0 K and without the entropy of mixing", "program": "The DFT code, and icet 4.0 for the arrangement", "known_error": "We have no test on such alloys, and in our tests on eight alloys of two metals, the mixing energy missed the measured or fitted one by 17 meV per atom on average, and by 48 in Cu–Au."}, "notes": ["In our tests on metals, r²SCAN made strong magnets' moments 14% too large on average, and gave moments to many that have no magnetic order, which can also shift a mixing energy.", "The distances are means over each shared site's 2 nearest atoms.", "Our list of phases has no other structure of this formula, so none was compared."], "values": {"mixing_energy_meV_per_atom": 17.7, "interaction_parameter_eV_per_shared_site": 0.118, "formation_energy_eV_per_atom": -0.408, "net_spin_moment_μB_per_atom": null, "mean_sizes_of_spin_moments_in_atomic_spheres_μB": {"Ti": 0.14, "Mn": 2.98}, "density_g_per_cm3": 4.72, "volume_Å3_per_atom": 13.6, "volume_above_vegards_law_percent": 1.4, "mean_nearest_neighbour_distances_Å": {"Ti–C": 2.08, "Mn–C": 2.01}}, "structure": {"cell": {"a": 4.082}, "sites": [[{"Ti": 0.5, "Mn": 0.5}, "3c", 0, 0.5, 0.5], ["Al", "1a", 0, 0, 0], ["C", "1b", 0.5, 0.5, 0.5]], "relaxed_in": "r²SCAN", "starting_structure": "one between the relaxed Ti3AlC and Mn3AlC, both begun in the structure of Ti3AlC, which is a calculated one from the Materials Project"}, "ground_state": {"method": "r²SCAN", "program": "dft", "energy_above_hull_meV_per_atom": 197}, "notes_on_the_results": {"notes": ["Among measured and predicted phases the hull is of Ti3AlC2 (P6_3/mmc) and Mn3Al (I4/mmm), and lies 179 meV per atom below the end members in this structure, from which the mixing energy is taken.", "The mixing energy takes the end members on the cell's own k-points, and would be 17.7 meV per atom with them on their usual meshes. In our tests on small cells of metals, the k-points left errors of up to 4 meV per atom in the mixing energy.", "The cell's spins were started in the antiferromagnetic order that was found for Mn3AlC. No other start was tried, so a lower state may exist, and a real alloy's spins may be disordered. The mixing energy is taken from each end member's own lowest state, which for Ti3AlC has no moments.", "The cell's net moment of 0.13 μB per atom doesn't count as a value, since it depends on how this one arrangement shares the atoms between the two directions of spin.", "The structure is the supercell's average, in Ti3AlC's symmetry, and the atoms lie up to 0.14 Å from its sites. A learned potential took the relaxation's first steps, and DFT finished it.", "The formation energy is relative to ω-Ti (lower in r²SCAN than its usual form), antiferromagnetic δ-Mn (lower in r²SCAN than its usual form), fcc Al and graphite."]}, "run_times": {"this_property": ["r²SCAN single point, 24 runs: from 3 s (5 atoms, 500 k-points, spin-polarised, light settings) to 23 s (5 atoms, 1,500 k-points) on 4 vCPUs, summing to 3.5 min.", "r²SCAN single point, 3 runs (spin-polarised): from 14 s (10 atoms, 1,024 k-points) to 4.6 min (50 atoms, 150 k-points) on 16 vCPUs (AMD EPYC), summing to 5.2 min.", "r²SCAN relaxation, 2 runs (5 atoms): 6 s (500 k-points, 4 steps) and 11 s (686 k-points, spin-polarised, 7 steps) on 4 vCPUs (AMD EPYC).", "r²SCAN relaxation, 2 runs (spin-polarised, 6 steps): 10 s (10 atoms, 294 k-points) and 6.0 min (50 atoms, 64 k-points) on 16 vCPUs (AMD EPYC).", "r²SCAN single point with band energies (5 atoms, 686 k-points, bands at 118 k-points): 6 s on 4 vCPUs (AMD EPYC).", "r²SCAN single point with band energies (10 atoms, 1,024 k-points, bands at 186 k-points, spin-polarised): 16 s on 16 vCPUs (AMD EPYC).", "The learned potential PET-OMat, first guess at the structure, which DFT may not use (5 atoms): 9 s on 4 vCPUs (AMD EPYC).", "The learned potential PET-OMat, relaxations of the shaken end members, with the choice of their supercell (50 atoms): 34 s on 4 vCPUs (AMD EPYC).", "icet and the learned potential PET-OMat, search for a special quasirandom structure, and its relaxation to start DFT from (50 atoms): 28 s on 4 vCPUs (Intel Xeon).", "Together these used 3.4 vCPU-hours.", "Its runs, timed or not, include those on its pure end members."]}}